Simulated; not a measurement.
{"formula": "La4FeAg", "space_group": "C2/c", "property": "orbital make-up of the electronic states", "method": {"name": "r²SCAN, with Löwdin's projections of the states", "program": "our DFT code", "known_error": "In our tests on 61 crystals, our DFT code and VASP agreed within 0.05 eV on a centre and 1 point on a share nine times in ten, but another choice of orbitals often changes a share by 10 to 60% of itself, and typically moves a centre by 0.1 eV, or by 0.3 for an early metal's d and 0.7 for a metal's p."}, "notes": ["Our DFT code projects the states on free atoms' orbitals, made orthogonal by Löwdin's method, and our own script averages over energy, so counts and shares are approximate.", "A shell's centre is the mean energy of the middle 80% of its filled states, over all its element's atoms, and its marks are the means around their 10% and 90% points. Its count includes its share of the bonds, so a formally empty shell has one too.", "Energies are from the Fermi level, and states are counted down to −12 eV, or −17 for La 5d. A shell may have gaps between its marks, so its centre is a mean and needn't be a level. Weight in a distant band can pull a mark far out, and the centre too.", "Densities of states are of both spins, and are converged to about 5%, except beside narrow peaks and in dips. Those at the Fermi level are averaged over about 0.1 eV, so beside a steep edge they take in its tail.", "The rest of the states lies in shells that aren't named, such as most elements' outer s, or in no orbital, as between the atoms. Most metals' empty p shells aren't projected on, so their neighbours' counts and shares take in part of that weight.", "The d shell of La is wide enough to take in part of the neighbours' states, so its weight in the filled states and at the Fermi level can be too high.", "The f shell of La is empty in the free atom, so its count is mixed in from other states, and its weight in the filled states and at the Fermi level depends much on the projection.", "The remaining notes are on the crystal's structure and ground state.", "r²SCAN puts the magnetic metals Cr, Fe and Co too low in energy beside many of their compounds, so one that has been made can seem unstable, most of all where that element is among its competing phases.", "r²SCAN can give a metal moments that are too large, or that the real one lacks, and can choose the wrong order."], "structure": {"cell": {"a": 8.787, "b": 13.096, "c": 6.544, "beta": 105.48}, "sites": [["La", "8f", 0.1024, 0.1704, 0.0388], ["La", "8f", 0.2074, 0.4203, 0.4098], ["Fe", "4e", 0, 0.9993, 0.25], ["Ag", "4e", 0, 0.6277, 0.25]], "relaxed_in": "r²SCAN", "starting_structure": "a calculated one from the Alexandria database"}, "values": {"filled_shells": {"La 5d": {"electrons_per_atom": 2.3, "centre_eV": -1.3, "lower_mark_eV": -3.3, "upper_mark_eV": -0.3}, "La 4f": {"electrons_per_atom": 0.1, "centre_eV": -1.04, "lower_mark_eV": -3.2, "upper_mark_eV": -0.2}, "Fe 3d": {"electrons_per_atom": 6.7, "centre_eV": -2.21, "lower_mark_eV": -3.0, "upper_mark_eV": -0.6}, "Ag 4d": {"electrons_per_atom": 9.7, "centre_eV": -5.07, "lower_mark_eV": -5.2, "upper_mark_eV": -5.0}}, "states_at_the_fermi_level_per_eV_per_atom": 0.87, "mean_states_per_eV_per_atom_in_ranges_from_the_fermi_level": {"−1.5 to 0 eV": 1.16, "−0.3 to 0 eV": 0.9, "0 to 0.3 eV": 0.99, "0 to 1.5 eV": 1.4}, "shares_at_the_fermi_level_percent": {"La 5d": 64, "Fe 3d": 11, "La 4f": 7, "Ag 4d": 1, "the rest": 17}, "states_at_the_fermi_level_per_eV_per_atom_of_its_element": {"La 5d": 0.84, "La 4f": 0.089, "Fe 3d": 0.6, "Ag 4d": 0.055}}, "ground_state": {"method": "r²SCAN", "program": "our DFT code", "energy_above_hull_meV_per_atom": 84, "magnetic_order": "ferromagnetic"}, "notes_on_the_results": {"notes": ["Within 1.5 eV of the Fermi level the density of states, per eV and atom and averaged over about 0.1 eV, is highest (1.96) at the upper end of that range. Within 1.5 eV of the Fermi level it is lowest (0.82) at −0.10 eV."]}, "run_times": {"this_property": ["Our DFT code, r²SCAN single point with density of states (12 atoms, 150 k-points, 1,100-point k-mesh for the density of states, spin-polarised): 3.4 min on 16 vCPUs (AMD EPYC)."]}}